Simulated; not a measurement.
{"formula": "Sc0.233Mg0.767S", "space_group": "Fm-3m", "property": "random alloy", "of": {"alloy": "Sc1-xMgxS", "x": 0.767}, "method": {"name": "r²SCAN on a special quasirandom cell of 60 atoms, at 0 K and without the entropy of mixing", "program": "The DFT code, and icet 4.0 for the arrangement", "known_error": "We have no test on such alloys, and in our tests on eight alloys of two metals, the mixing energy missed the measured or fitted one by 17 meV per atom on average, and by 48 in Cu–Au."}, "notes": ["Sc and Mg differ by an odd number of valence electrons. The cell has no spin and no defect to compensate that, where a real alloy may trap or compensate its carriers.", "Neither end member was found to have moments, and the cell was calculated without spin.", "The distances are means over each shared site's 6 nearest atoms.", "The formation energy is relative to hcp Mg, hcp Sc (ferromagnetic in r²SCAN, unlike the real metal; the moments lower that metal by about 40 meV per Sc atom) and orthorhombic S₈."], "values": {"mixing_energy_meV_per_atom": 59.0, "interaction_parameter_eV_per_shared_site": 0.659, "formation_energy_eV_per_atom": -1.718, "density_g_per_cm3": 2.87, "volume_Å3_per_atom": 17.71, "volume_above_vegards_law_percent": 0.5, "mean_nearest_neighbour_distances_Å": {"Sc–S": 2.64, "Mg–S": 2.6}}, "structure": {"cell": {"a": 5.213}, "sites": [[{"Sc": 0.233, "Mg": 0.767}, "4a", 0, 0, 0], ["S", "4b", 0.5, 0.5, 0.5]], "relaxed_in": "r²SCAN", "starting_structure": "one between the relaxed ScS and MgS, both begun in the structure of ScS, which is a calculated one from the Materials Project"}, "ground_state": {"method": "r²SCAN", "program": "dft", "energy_above_hull_meV_per_atom": 63}, "notes_on_the_results": {"notes": ["The cell has no gap in r²SCAN, so HSE06 wasn't run.", "Among measured and predicted phases the hull is of MgS (Fm-3m) and ScS (P6_3/mmc), and lies 4 meV per atom below the end members in this structure, from which the mixing energy is taken.", "The mixing energy takes the end members on the cell's own k-points, and would be 58.8 meV per atom with them on their usual meshes. In our tests on small cells of metals, the k-points left errors of up to 4 meV per atom in the mixing energy.", "The structure is the supercell's average, in ScS's symmetry, and the atoms lie up to 0.19 Å from its sites. A learned potential took the relaxation's first steps, and DFT finished it."]}, "run_times": {"this_property": ["r²SCAN single point, 4 runs (2 atoms): from 3 s (12×12×12 k-mesh, spin-polarised, light settings) to 4 s (6×6×6 k-mesh, spin-polarised) on 4 vCPUs (AMD EPYC), summing to 13 s.", "r²SCAN relaxation, 2 runs (2 atoms, 4 steps): 4 s (14×14×14 k-mesh) and 5 s (18×18×18 k-mesh) on 4 vCPUs (AMD EPYC).", "r²SCAN single point with band energies (2 atoms, 11×11×11 k-mesh, bands at 199 k-points): 4 s on 4 vCPUs (AMD EPYC).", "The learned potential PET-MAD, first guess at the structure, which DFT may not use (2 atoms): 11 s on 4 vCPUs (AMD EPYC).", "r²SCAN single point, 5 runs (2 atoms): from 4 s (6×6×6 k-mesh, spin-polarised) to 8 s (2,880 k-points) on 4 vCPUs (AMD EPYC), summing to 28 s.", "r²SCAN single point (60 atoms, 96 k-points): 1.8 min on 16 vCPUs (AMD EPYC).", "r²SCAN relaxation, 3 runs (2 atoms, 6×6×6 k-mesh): from 4 s (4 steps) to 5 s (6 steps) on 4 vCPUs (AMD EPYC), summing to 13 s.", "r²SCAN relaxation (60 atoms, 48 k-points, 7 steps): 2.9 min on 16 vCPUs (AMD EPYC).", "r²SCAN single point with band energies, 3 runs (2 atoms, 6×6×6 k-mesh): from 4 s (bands at 68 k-points) to 5 s (bands at 18 k-points) on 4 vCPUs (AMD EPYC), summing to 13 s.", "The learned potential PET-MAD, relaxations of the shaken end members, with the choice of their supercell (60 atoms): 27 s on 4 vCPUs (Intel Xeon).", "icet and the learned potential PET-MAD, search for a special quasirandom structure, and its relaxation to start DFT from (60 atoms): 28 s on 4 vCPUs (Intel Xeon).", "Together these used 85 vCPU-minutes.", "Its runs, timed or not, include those on its pure end members."]}}